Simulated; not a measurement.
{"formula": "Pd4Cu5", "space_group": "I4/mmm", "property": "orbital make-up of the electronic states", "method": {"name": "r²SCAN, with Löwdin's projections of the states", "program": "our DFT code", "known_error": "In our tests on 61 crystals, our DFT code and VASP agreed within 0.05 eV on a centre and 1 point on a share nine times in ten, but another choice of orbitals often changes a share by 10 to 60% of itself, and typically moves a centre by 0.1 eV, or by 0.3 for an early metal's d and 0.7 for a metal's p."}, "notes": ["Our DFT code projects the states on free atoms' orbitals, made orthogonal by Löwdin's method, and our own script averages over energy, so counts and shares are approximate.", "A shell's centre is the mean energy of the middle 80% of its filled states, over all its element's atoms, and its marks are the means around their 10% and 90% points. Its count includes its share of the bonds, so a formally empty shell has one too.", "Energies are from the Fermi level, and states are counted down to −12 eV. A shell may have gaps between its marks, so its centre is a mean and needn't be a level. Weight in a distant band can pull a mark far out, and the centre too.", "Densities of states are of both spins, and are converged to about 5%, except beside narrow peaks and in dips. Those at the Fermi level are averaged over about 0.1 eV, so beside a steep edge they take in its tail.", "The rest of the states lies in shells that aren't named, such as most elements' outer s, or in no orbital, as between the atoms. Most metals' empty p shells aren't projected on, so their neighbours' counts and shares take in part of that weight."], "structure": {"cell": {"a": 8.059, "c": 3.64}, "sites": [["Pd", "8h", 0.3341, 0.3341, 0], ["Cu", "2a", 0, 0, 0], ["Cu", "8i", 0.3403, 0, 0]], "relaxed_in": "r²SCAN", "starting_structure": "a calculated one from the Alexandria database"}, "values": {"filled_shells": {"Pd 4d": {"electrons_per_atom": 9.5, "centre_eV": -2.68, "lower_mark_eV": -4.7, "upper_mark_eV": -0.6}, "Cu 3d": {"electrons_per_atom": 9.8, "centre_eV": -2.39, "lower_mark_eV": -4.0, "upper_mark_eV": -1.1}}, "states_at_the_fermi_level_per_eV_per_atom": 0.48, "mean_states_per_eV_per_atom_in_ranges_from_the_fermi_level": {"−1.5 to 0 eV": 1.57, "−0.3 to 0 eV": 0.61, "0 to 0.3 eV": 0.34, "0 to 1.5 eV": 0.28}, "shares_at_the_fermi_level_percent": {"Pd 4d": 56, "Cu 3d": 19, "the rest": 25}, "states_at_the_fermi_level_per_eV_per_atom_of_its_element": {"Pd 4d": 0.61, "Cu 3d": 0.16}}, "ground_state": {"method": "r²SCAN", "program": "our DFT code", "energy_above_hull_meV_per_atom": 42, "magnetic_order": "none"}, "notes_on_the_results": {"notes": ["Within 1.5 eV of the Fermi level the density of states, per eV and atom and averaged over about 0.1 eV, is highest (2.56) at the lower end of that range. Within 1.5 eV of the Fermi level it is lowest (0.19) at +1.35 eV.", "The remaining notes are on the crystal's structure and ground state.", "Another structure of this formula, one from Alexandria in space group Immm, lies 12 meV per atom below the crystal."]}, "run_times": {"this_property": ["Our DFT code, r²SCAN single point with density of states (9 atoms, 11×11×11 k-mesh, 20×20×20 k-mesh for the density of states): 51 s on 16 vCPUs (Intel Xeon)."]}}